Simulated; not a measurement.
{"formula": "Sc5NiGa4", "space_group": "P4/mmm", "property": "Bader charges", "method": {"name": "r²SCAN, with Bader's analysis of the density", "program": "our DFT code", "known_error": "In our tests on over 100 crystals, our DFT code's and VASP's mean charges of an element differed by 0.01 e in the median, and by about 0.3 e at most, in perchlorates, where our DFT code's match a calculation with all the electrons."}, "notes": ["Sites are numbered by element in the order of the structure's list, and are given only where an element's atoms differ by 0.05 e or more.", "A Bader charge is not an oxidation state: in a salt it's usually smaller, and in an alloy it also counts how the atoms share the space.", "Our own script averages the atoms' charges, and gives any maximum of the density on a bond between two like atoms of a non-metal or metalloid to those atoms.", "Electrons between the atoms, as in an electride, count as an atom's unless the density has a maximum there."], "structure": {"cell": {"a": 3.272, "c": 16.827}, "sites": [["Sc", "1a", 0, 0, 0], ["Sc", "2g", 0, 0, 0.2065], ["Sc", "2g", 0, 0, 0.411], ["Ni", "1d", 0.5, 0.5, 0.5], ["Ga", "2h", 0.5, 0.5, 0.1032], ["Ga", "2h", 0.5, 0.5, 0.3092]], "relaxed_in": "r²SCAN", "starting_structure": "a calculated one from the Alexandria database"}, "values": {"mean_charges_e": {"Sc": 1.41, "Ni": -1.59, "Ga": -1.36}, "charges_of_unlike_sites_e": {"Sc1": 1.37, "Sc2": 1.37, "Sc3": 1.46}, "mean_basin_volumes_Å3": {"Sc": 11.9, "Ni": 21.7, "Ga": 24.8}}, "ground_state": {"method": "r²SCAN", "program": "our DFT code", "energy_above_hull_meV_per_atom": 59, "magnetic_order": "none"}, "run_times": {"this_property": ["Our DFT code, r²SCAN single point with Bader charges (10 atoms, 484 k-points): 26 s on 4 vCPUs (AMD EPYC)."]}}